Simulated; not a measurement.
{"formula": "CsCdMoF6", "space_group": "Imma", "property": "electric field gradients and quadrupole couplings", "method": {"name": "r²SCAN+U (U = 2.7 eV on Mo)", "program": "dft", "known_error": "In our tests on 74 crystals, none a known magnet or with a U, 83 quadrupole couplings lay typically 10% from the measured ones, but small ones can be far off, and in four salts with nearly degenerate d orbitals Fe's Mössbauer splittings were mostly 1.6 to 3 times too large."}, "notes": ["The gradients are for atoms at rest. Vzz is the tensor's principal value of largest size. A coupling is the size of eQVzz/h, for the isotope's tabulated quadrupole moment Q (Stone, IAEA, INDC(NDS)-0833, 2021). A site's number counts its element's sites in the structure's order.", "The gradients are those of the magnetic state, whose order, uneven filling of the orbitals or slight distortion can give a site a gradient or an asymmetry that the structure's symmetry forbids. Where it makes a site's atoms differ, the largest is given. An NQR line leaves out the hyperfine field of that order, which would split it.", "The remaining notes are on the crystal's structure and ground state.", "The gap in r²SCAN+U may be too narrow, but a U on Mo or W can also open a gap in a crystal that is really a metal.", "r²SCAN+U can choose the wrong magnetic order, or give one to a crystal that really has none."], "caution": "Some of these results are doubtful; see the notes after them.", "values": {"sites": {"Cs": {"Vzz_1e21_V_per_m2": -0.034, "asymmetry": 0.59, "Vzz_axis": "along b", "isotope": "133Cs", "quadrupole_coupling_size_MHz": 0.0028, "highest_NQR_line_MHz": 0.0006}, "Cd": {"Vzz_1e21_V_per_m2": -6.65, "asymmetry": 0.99}, "Mo": {"Vzz_1e21_V_per_m2": 5.85, "asymmetry": 0.26, "isotope": "95Mo", "quadrupole_coupling_size_MHz": 3.11, "highest_NQR_line_MHz": 0.922}, "F1": {"Vzz_1e21_V_per_m2": 6.15, "asymmetry": 0.8}, "F2": {"Vzz_1e21_V_per_m2": 9.88, "asymmetry": 0.37}, "F3": {"Vzz_1e21_V_per_m2": 7.68, "asymmetry": 0.53}}}, "structure": {"cell": {"a": 7.802, "b": 7.828, "c": 11.139}, "sites": [["Cs", "4e", 0, 0.25, 0.6156], ["Cd", "4c", 0.25, 0.25, 0.25], ["Mo", "4a", 0, 0, 0], ["F", "4e", 0, 0.25, 0.3366], ["F", "4e", 0, 0.25, 0.9381], ["F", "16j", 0.1918, 0.0355, 0.1234]], "relaxed_in": "r²SCAN+U (U = 2.7 eV on Mo)", "starting_structure": "a calculated one from the Alexandria database"}, "ground_state": {"method": "r²SCAN+U", "program": "dft", "energy_above_hull_meV_per_atom": 18, "magnetic_order": "antiferromagnetic"}, "notes_on_the_results": {"notes": ["Where the asymmetry is near 1, Vzz's sign and axis say little."]}, "run_times": {"this_property": ["r²SCAN+U single point with electric field gradients (18 atoms, 5×5×5 k-mesh, spin-polarised): 42 s on 16 vCPUs (Intel Xeon)."]}}